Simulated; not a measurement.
{"formula": "Cs2RbYCl6", "space_group": "Pmmn", "property": "band gap", "method": {"name": "HSE06, without phonons or spin–orbit coupling, but for the values that name the coupling", "program": "dft"}, "structure": {"origin_choice": 2, "cell": {"a": 7.61, "b": 11.26, "c": 8.645}, "sites": [["Cs", "4e", 0.25, 0.0256, 0.1953], ["Rb", "2a", 0.25, 0.25, 0.7015], ["Y", "2b", 0.25, 0.75, 0.7913], ["Cl", "4e", 0.25, 0.5171, 0.7959], ["Cl", "4f", 0.0031, 0.25, 0.4123], ["Cl", "4f", 0.5121, 0.25, 0.986]], "relaxed_in": "r²SCAN+rVV10", "starting_structure": "a calculated one from the Alexandria database"}, "values": {"band_gap_eV": 6.35, "gap_type": "direct", "valence_top_at": "Γ", "conduction_bottom_at": "Γ", "least_direct_gap_eV": 6.35, "band_gap_with_spin_orbit_eV": 6.34}, "ground_state": {"method": "r²SCAN+rVV10", "program": "dft", "energy_above_hull_meV_per_atom": 32, "band_gap_eV": 5.6, "magnetic_order": "none"}, "notes_on_the_results": {"notes": ["The gap with spin–orbit coupling is HSE06's, less the 0.01 eV that the coupling takes from the gap in r²SCAN on this structure."], "on_the_method": {"known_error": "In our tests on 19 halides to which it gave over 6 eV, HSE06 was 2 eV narrower than the measured gap on average."}}, "run_times": {"this_property": ["HSE06 single point with band energies (20 atoms, 8 k-points, bands at 5 k-points): 32 s on 32 vCPUs (Intel Xeon).", "r²SCAN single point (20 atoms, 18 k-points): 26 s on 4 vCPUs (Intel Xeon).", "r²SCAN single point (20 atoms, 72 k-points): 12 s on 16 vCPUs (Intel Xeon).", "r²SCAN single point with band energies (20 atoms, 18 k-points, bands at 44 k-points): 23 s on 16 vCPUs (Intel Xeon).", "r²SCAN single point with band energies (20 atoms, 18 k-points, bands at 9 k-points): 30 s on 4 vCPUs (Intel Xeon).", "r²SCAN+SOC single point with band energies (20 atoms, 18 k-points, with a search for the band edges over many further k-points): 36 s on 16 vCPUs (Intel Xeon).", "Together these used 40 vCPU-minutes.", "Of these, the runs added for a study of the band edges with spin–orbit coupling (methods run: r²SCAN, r²SCAN+SOC) used 23 vCPU-minutes.", "A calculation may also rest on runs that weren't added for it."]}}